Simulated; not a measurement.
{"formula": "PdPt5Bi", "space_group": "P4/mmm", "property": "orbital make-up of the electronic states", "method": {"name": "r²SCAN, with Löwdin's projections of the states", "program": "our DFT code", "known_error": "In our tests on 61 crystals, our DFT code and VASP agreed within 0.05 eV on a centre and 1 point on a share nine times in ten, but another choice of orbitals often changes a share by 10 to 60% of itself, and typically moves a centre by 0.1 eV, or by 0.3 for an early metal's d and 0.7 for a metal's p."}, "notes": ["Our DFT code projects the states on free atoms' orbitals, made orthogonal by Löwdin's method, and our own script averages over energy, so counts and shares are approximate.", "A shell's centre is the mean energy of the middle 80% of its filled states, over all its element's atoms, and its marks are the means around their 10% and 90% points. Its count includes its share of the bonds, so a formally empty shell has one too.", "Energies are from the Fermi level, and states are counted down to −12 eV, or −17 for Bi 6s and Bi 6p. A shell may have gaps between its marks, so its centre is a mean and needn't be a level. Weight in a distant band can pull a mark far out, and the centre too.", "Densities of states are of both spins, and are converged to about 5%, except beside narrow peaks and in dips. Those at the Fermi level are averaged over about 0.1 eV, so beside a steep edge they take in its tail.", "The rest of the states lies in shells that aren't named, such as most elements' outer s, or in no orbital, as between the atoms. Most metals' empty p shells aren't projected on, so their neighbours' counts and shares take in part of that weight.", "These states are calculated without spin–orbit coupling, which would split Bi 6p and Pt 5d."], "structure": {"cell": {"a": 3.878, "c": 8.2}, "sites": [["Pd", "1a", 0, 0, 0], ["Pt", "1c", 0.5, 0.5, 0], ["Pt", "4i", 0, 0.5, 0.2482], ["Bi", "1d", 0.5, 0.5, 0.5]], "relaxed_in": "r²SCAN", "starting_structure": "a calculated one from the Alexandria database"}, "values": {"filled_shells": {"Pd 4d": {"electrons_per_atom": 9.2, "centre_eV": -2.71, "lower_mark_eV": -5.4, "upper_mark_eV": -0.4}, "Pt 5d": {"electrons_per_atom": 9.0, "centre_eV": -3.03, "lower_mark_eV": -5.5, "upper_mark_eV": -0.7}, "Bi 6s": {"electrons_per_atom": 1.8, "centre_eV": -11.39, "lower_mark_eV": -12.5, "upper_mark_eV": -4.0}, "Bi 6p": {"electrons_per_atom": 3.0, "centre_eV": -4.24, "lower_mark_eV": -6.7, "upper_mark_eV": -1.4}}, "states_at_the_fermi_level_per_eV_per_atom": 0.87, "mean_states_per_eV_per_atom_in_ranges_from_the_fermi_level": {"−1.5 to 0 eV": 1.35, "−0.3 to 0 eV": 1.38, "0 to 0.3 eV": 0.66, "0 to 1.5 eV": 0.45}, "shares_at_the_fermi_level_percent": {"Pt 5d": 71, "Pd 4d": 15, "Bi 6p": 4, "Bi 6s": 2, "the rest": 9}, "states_at_the_fermi_level_per_eV_per_atom_of_its_element": {"Pd 4d": 0.9, "Pt 5d": 0.87, "Bi 6s": 0.12, "Bi 6p": 0.23}}, "ground_state": {"method": "r²SCAN", "program": "our DFT code", "energy_above_hull_meV_per_atom": 56, "magnetic_order": "none"}, "notes_on_the_results": {"notes": ["Within 1.5 eV of the Fermi level the density of states, per eV and atom and averaged over about 0.1 eV, is highest (1.60) at −0.35 eV. Within 1.5 eV of the Fermi level it is lowest (0.33) at +1.00 eV."]}, "run_times": {"this_property": ["Our DFT code, r²SCAN single point with density of states (7 atoms, 405 k-points, 2,312-point k-mesh for the density of states): 54 s on 4 vCPUs (Intel Xeon)."]}}